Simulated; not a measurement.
{"formula": "La3PTe2", "space_group": "Immm", "property": "optical response and colour of a metal", "method": {"name": "r²SCAN+rVV10", "program": "dft", "known_error": "In our tests on 21 metals, its reflectance near 633 nm missed the measured one by 4 percentage points in the median, but by 19 to 28 in copper, TiN and AuAl₂, and in an earlier test by 38 in VN."}, "notes": ["The spectrum is that of independent particles, without local fields or spin–orbit coupling. The free electrons' damping isn't calculated, but taken as 0.1 eV. The transitions between bands are smeared by 0.1 eV, and their lifetimes, which would smooth peaks and dips, are left out.", "A reflectance is a flat surface's at normal incidence, and the colour is that of its mirror reflection in daylight. They and ε are means over polarisations. The film is free-standing and has that mean ε, and the sunlight is AM1.5G. The sphere is far smaller than the wavelength, and a value for a range is a mean over photon energy. The dip is the lowest clear local minimum from 390 to 750 nm, and its place is only rough.", "r²SCAN+rVV10 misplaces the f levels of La, so the transitions from or to them are unreliable.", "The lowest plasmon is taken as the first energy at which ε₁ rises through zero with an ε₂ under 2, or under 5 if that zero is sharp. The strongest peak of energy loss can lie far higher."], "values": {"unscreened_plasma_energy_of_free_electrons_eV": 3.9, "least_unscreened_plasma_energy_over_polarisations_eV": 2.91, "polarisation_of_plasmon_and_onset": "along b", "lowest_plasmon_eV": 1.53, "interband_onset_eV": null, "width_of_clear_window_above_plasmon_eV": 0.0, "reflectance_percent": {"450 nm": 26, "550 nm": 21, "633 nm": 15, "650 nm": 14}, "permittivity_at_633_nm": {"ε1": 4.2, "ε2": 2.0}, "dip_in_reflectance": {"wavelength_nm": 730, "reflectance_percent": 10}, "interband_ε2": {"0.5 eV": 5.6, "0.75 eV": 11, "1 eV": 4.9, "1.25 eV": 2.3, "1.5 eV": 1.7, "2 eV": 1.8, "3 eV": 4.9, "5 eV": 9.3}, "colour_CIELAB": {"L*": 53, "a*": -7, "b*": -9, "C*": 11}, "sunlight_absorbed_by_an_opaque_piece_percent": 61, "daylight_through_a_10_nm_film_percent": 71, "width_of_hyperbolic_range_eV": 0.0, "absorption_of_a_small_sphere_in_water_um2_per_um3": {"400 to 700 nm": 8.5, "700 to 1350 nm": 22}, "mean_interband_ε2_from_800_to_2500_nm": 5.1}, "structure": {"cell": {"a": 4.386, "b": 6.32, "c": 13.681}, "sites": [["La", "2a", 0, 0, 0], ["La", "4i", 0, 0, 0.355], ["P", "2d", 0.5, 0, 0.5], ["Te", "4j", 0.5, 0, 0.1737]], "relaxed_in": "r²SCAN+rVV10", "starting_structure": "a guess, made by putting other elements into a known structure and scaling its cell"}, "ground_state": {"method": "r²SCAN+rVV10", "program": "dft", "energy_above_hull_meV_per_atom": 23, "magnetic_order": "none"}, "notes_on_the_results": {"notes": ["The free electrons' plasma energy is 3.90 eV (4.2 along a, 4.5 along b and 2.9 along c). The plasmon is given for light polarised along b, where the crystal conducts best. With the transitions between bands, the lowest plasmon lies at 1.53 eV, where that polarisation's ε₁ rises through zero and ε₂, with the free electrons' part, is 1.7. By axis, the lowest plasmons are: 1.53 eV along a, 1.53 eV along b and none under 8 eV (a zero at 1.50 eV is too damped) along c.", "Up to 8 eV, the mean ε₂ of the transitions between bands has a local peak of 9.5 at 4.5 eV. For light polarised along b, the ε₂ of the transitions between bands is already over 1 at 0.3 eV, the lowest energy that is looked at, so no onset is given. But it falls under 1 higher up. Counting only energies below 5 eV, it stays there longest from 0.65 eV, and that stretch ends at 1.43 eV. It is over 1 at the plasmon, so no clear window, in which it would stay under 1, opens there.", "At 633 nm, depending on the polarisation, it reflects 14% along a, 14% along b and 16% along c, a contrast of 2 points.", "Between 0.5 and 5 eV, a small sphere of it in water absorbs with its most prominent peak at 1.33 eV, where its cross-section for each volume is 61 μm² per μm³ and ε is −3.2 + 1.7i for the polarisation that absorbs most. The sphere's plasmon needs ε₁ near −3.5 and a small ε₂.", "From 6.15 eV to 6.40 eV, ε₁ is negative for one polarisation and positive for another. But to count as hyperbolic it has to be larger in size than ε₂ in both, and no such range is 0.05 eV wide. Within that stretch it comes nearest at 6.26 eV, where ε is 0.95 + 9.6i along a, 0.24 + 8.4i along b and −0.96 + 8.8i along c.", "The remaining notes are on the crystal's structure and ground state.", "Another structure of this formula, one from Alexandria in space group C2/m, lies 22 meV per atom below the crystal."]}, "run_times": {"this_property": ["r²SCAN+rVV10 single point with independent-particle optics (6 atoms, 320 k-points, 160-point k-mesh for the optics, 125 bands, k·p interpolation between the k-points): 2.6 min on 4 vCPUs (Intel Xeon)."]}}